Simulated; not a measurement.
{"formula": "VFe2Zn", "space_group": "P4/mmm", "property": "optical response and colour of a metal", "method": {"name": "r²SCAN", "program": "dft", "known_error": "In our tests on 21 metals, its reflectance near 633 nm missed the measured one by 4 percentage points in the median, but by 19 to 28 in copper, TiN and AuAl₂, and in an earlier test by 38 in VN."}, "notes": ["The spectrum is that of independent particles, without local fields or spin–orbit coupling. The free electrons' damping isn't calculated, but taken as 0.1 eV. The transitions between bands are smeared by 0.1 eV, and their lifetimes, which would smooth peaks and dips, are left out.", "A reflectance is a flat surface's at normal incidence, and the colour is that of its mirror reflection in daylight. They and ε are means over polarisations. The film is free-standing and has that mean ε, and the sunlight is AM1.5G. The sphere is far smaller than the wavelength, and a value for a range is a mean over photon energy.", "These are the figures of the magnetic order that is given, and can change much with that order. The plasma energy and colour can be far off if the moments are false.", "The lowest plasmon is taken as the first energy at which ε₁ rises through zero with an ε₂ under 2, or under 5 if that zero is sharp. The strongest peak of energy loss can lie far higher. Over 8 eV ε₁ often grazes zero, so the plasmon can be many eV wide, and another zero could have counted. Its energy hasn't been tested against measurement.", "The remaining notes are on the crystal's structure and ground state.", "r²SCAN puts the magnetic metals Cr, Fe and Co too low in energy beside many of their compounds, so one that has been made can seem unstable, most of all where that element is among its competing phases.", "r²SCAN can give a metal moments that are too large, or that the real one lacks, and can choose the wrong order."], "structure": {"cell": {"a": 3.028, "c": 5.442}, "sites": [["V", "1a", 0, 0, 0], ["Fe", "2h", 0.5, 0.5, 0.2408], ["Zn", "1b", 0, 0, 0.5]], "relaxed_in": "r²SCAN", "starting_structure": "a calculated one from the Alexandria database"}, "values": {"unscreened_plasma_energy_of_free_electrons_eV": 2.43, "least_unscreened_plasma_energy_over_polarisations_eV": 1.01, "polarisation_of_plasmon_and_onset": "across c", "lowest_plasmon_eV": 14.61, "interband_onset_eV": null, "reflectance_percent": {"450 nm": 56, "550 nm": 60, "633 nm": 61, "650 nm": 60}, "permittivity_at_633_nm": {"ε1": 5.5, "ε2": 35}, "interband_ε2": {"0.5 eV": 43, "0.75 eV": 42, "1 eV": 28, "1.25 eV": 39, "1.5 eV": 31, "2 eV": 34, "3 eV": 18, "5 eV": 9.1}, "colour_CIELAB": {"L*": 82, "a*": 0, "b*": 4, "C*": 4}, "sunlight_absorbed_by_an_opaque_piece_percent": 42, "daylight_through_a_10_nm_film_percent": 14, "width_of_hyperbolic_range_eV": 0.0, "absorption_of_a_small_sphere_in_water_um2_per_um3": {"400 to 700 nm": 11, "700 to 1350 nm": 3.0}, "mean_interband_ε2_from_800_to_2500_nm": 36}, "ground_state": {"method": "r²SCAN", "program": "dft", "energy_above_hull_meV_per_atom": 121, "magnetic_order": "antiferromagnetic"}, "notes_on_the_results": {"notes": ["The free electrons' plasma energy is 2.43 eV (2.9 across c and 1.0 along c). The plasmon is given for light polarised across c, where the crystal conducts best. That polarisation's ε₁ first rises through zero at 0.32 eV, but with an ε₂ of 46 that is too damped to count as a plasmon. The lowest zero that is sharp, or has little loss, is the plasmon at 14.61 eV. By axis, the lowest plasmons are: none under 8 eV (a zero at 0.32 eV is too damped) across c and 7.17 eV along c.", "Up to 8 eV, the mean ε₂ of the transitions between bands has local peaks of 46 at 0.6 eV and 39 at 1.2 eV. For light polarised across c, the ε₂ of the transitions between bands is already over 1 at 0.3 eV, the lowest energy that is looked at, so no onset is given. A clear window, in which it stays under 1 just above the plasmon, is looked for only where the plasmon lies under 5 eV.", "At 633 nm, depending on the polarisation, it reflects 62% across c and 58% along c, a contrast of 4 points.", "The absorption of a small sphere of it in water has no strong, clear peak between 0.5 and 5 eV, but rises to 56 μm² per μm³ by 5 eV. The sphere's plasmon needs ε₁ near −3.5 and a small ε₂.", "From 1.98 eV to 2.31 eV, ε₁ is negative for one polarisation and positive for another, and that is the widest of several such stretches. But to count as hyperbolic it has to be larger in size than ε₂ in both, and no such range is 0.05 eV wide. Within that stretch it comes nearest at 2.16 eV, where ε is −3.9 + 26i across c and 7.4 + 39i along c."]}, "run_times": {"this_property": ["r²SCAN single point with independent-particle optics (8 atoms, 2,048 k-points, 1,024-point k-mesh for the optics, 121 bands, k·p interpolation between the k-points, spin-polarised): 77 s on 16 vCPUs (AMD EPYC)."]}}